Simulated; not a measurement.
{"formula": "V2(PO4)3", "space_group": "P-1", "property": "Bader charges", "method": {"name": "r²SCAN+U (U = 1 eV on V), with Bader's analysis of the density", "program": "our DFT code", "known_error": "In our tests on over 100 crystals, our DFT code's and VASP's mean charges of an element differed by 0.01 e in the median, and by about 0.3 e at most, in perchlorates, where our DFT code's match a calculation with all the electrons."}, "notes": ["Sites are numbered by element in the order of the structure's list, and are given only where an element's atoms differ by 0.05 e or more.", "A Bader charge is not an oxidation state: in a salt it's usually smaller, and in an alloy it also counts how the atoms share the space.", "Our own script averages the atoms' charges, and gives any maximum of the density on a bond between two like atoms of a non-metal or metalloid to those atoms.", "The remaining notes are on the crystal's structure and ground state.", "r²SCAN+U can choose the wrong magnetic order, or give one to a crystal that really has none.", "A U can give moments to a compound with one d electron that really has none, as it does the metal SrVO₃, and VO₂, whose ions really pair."], "caution": "The crystal's structure or ground state is in some doubt; see the notes after the results.", "values": {"mean_charges_e": {"V": 2.44, "P": 3.91, "O": -1.38}, "charges_of_unlike_sites_e": {"V1": 2.51, "V2": 2.37, "O1": -1.41, "O2": -1.3, "O3": -1.33, "O4": -1.44, "O5": -1.37, "O6": -1.36, "O7": -1.45, "O8": -1.32, "O9": -1.39, "O10": -1.44, "O11": -1.42, "O12": -1.4}, "mean_basin_volumes_Å3": {"V": 6.4, "P": 2.8, "O": 15.5}}, "structure": {"cell": {"a": 8.286, "b": 8.318, "c": 8.601, "alpha": 61.39, "beta": 61.51, "gamma": 60.27}, "sites": [["V", "2i", 0.1398, 0.1332, 0.0838], ["V", "2i", 0.354, 0.3627, 0.4272], ["P", "2i", 0.0235, 0.4673, 0.2538], ["P", "2i", 0.2489, 0.9702, 0.7509], ["P", "2i", 0.4685, 0.7507, 0.2512], ["O", "2i", 0.0088, 0.3637, 0.9224], ["O", "2i", 0.0917, 0.9044, 0.7714], ["O", "2i", 0.0992, 0.2741, 0.2171], ["O", "2i", 0.1618, 0.5298, 0.5807], ["O", "2i", 0.1871, 0.4676, 0.2918], ["O", "2i", 0.1932, 0.992, 0.9402], ["O", "2i", 0.2315, 0.1653, 0.5984], ["O", "2i", 0.2684, 0.9107, 0.235], ["O", "2i", 0.3736, 0.1846, 0.9252], ["O", "2i", 0.4476, 0.813, 0.716], ["O", "2i", 0.4763, 0.5585, 0.265], ["O", "2i", 0.4882, 0.7436, 0.4227]], "relaxed_in": "r²SCAN+U (U = 1 eV on V)", "starting_structure": "a calculated one from the Alexandria database"}, "ground_state": {"method": "r²SCAN+U", "program": "our DFT code", "energy_above_hull_meV_per_atom": 25, "magnetic_order": "ferromagnetic", "kind_of_order_is_decided_in_this_method": false}, "notes_on_the_results": {"notes": ["The basins leave out 4% of the cell, where the density is under 0.001 electrons per bohr³.", "The remaining notes are on the crystal's structure and ground state.", "The magnetic order is undecided, since the lowest states are too close to rank with confidence."]}, "run_times": {"this_property": ["Our DFT code, r²SCAN+U single point with Bader charges (34 atoms, 120 k-points, spin-polarised): 90 s on 16 vCPUs (AMD EPYC)."]}}